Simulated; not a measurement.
{"material": "amorphous SiO₂/largely crystalline HfO₂ with an oxide layer of 50% Ga and 50% Yb", "family": "dipole layers between amorphous silica and largely crystalline hafnia", "design": {"dopant": "Ga", "codopant": "Yb", "share": 50}, "added_cations_1e14_per_cm2": {"Ga": 3.63, "Yb": 3.63}, "method": "Learned potentials made this structure. NEP89 quenched the two films, and PET-MAD relaxed them, and then, with every mass set to 25 u, melted the middle of the stack at 5000 K, held it at 3200 K for 4.5 ps, cooled it to 1400 K in 9 ps and then to 100 K, and relaxed it. r²SCAN in VASP at 420 eV (PAW, Γ point, dipole correction) then relaxed it for up to 12 steps, towards 0.12 eV/Å. Atoms tagged 0 stayed where the potentials put them, and those tagged 2 moved as one body. A threshold shift is the vacuum step of a blank, which is the same stack with a layer of HfO₂, less this stack's. The learned potential is poor for open 4f shells, so it melted Lu in place of Yb, and only the DFT relaxation tells the two apart. There Yb is trivalent, with its 4f electrons held in the core, so their levels are left out of the gap. Our DFT code has no PAW file of Eu, Gd or Yb with 4f in the core, so VASP calculated these cells. The undoped ones are our DFT code's.", "check_against_measurements": "This method missed its check: for six elements, differences between mean shifts were 0.32 V off, where 0.25 was allowed and predicting no change gives 0.44. That supports a large change's direction, and not its size. The other quantities are unchecked. No measured shift was compared for Ga. No measured shift was compared for Yb.", "limits": "There is no silicon channel, gate metal or fixed charge, and the layer was put at the interface by hand. The potentials have no explicit long-range electrostatics. PET-MAD's energies favour large dipoles more than r²SCAN's do, so it probably exaggerates differences between layers. The slab's free faces can set its gap. The melt's height is fixed by an assumed volume for each oxide, which the added thickness mostly repeats.", "note": "This is one small glass. Its step scatters from glass to glass by 0.6 to 1.2 V, depending on the layer, so only the mean of many is a prediction. A state's shares are of its weight inside VASP's PAW spheres, and another division would give other shares.", "zero_of_the_shifts": "The blank only adds HfO₂ to HfO₂, which should shift nothing, yet its vacuum step lies 0.26 ± 0.05 V from that of the stack with no layer, for an unknown cause. So the zero of these shifts is unsure by about that much, and those from the blank were mostly more negative than the measured ones.", "threshold_shift_of_all_cells_V": {"mean": 0.029, "standard_error": 0.077, "cells": 128, "mean_from_the_stack_with_no_layer": 0.294}, "r2SCAN": {"vacuum_step_hafnia_less_silica_eV": -0.119, "slab_gap_eV": 3.522, "highest_filled_state_shares": {"O": 0.95, "Si": 0.0, "Hf": 0.05, "Yb": 0.0, "Ga": 0.0}, "lowest_empty_state_shares": {"O": 0.46, "Si": 0.16, "Hf": 0.15, "Yb": 0.03, "Ga": 0.2}, "threshold_shift_V": -1.671, "largest_force_left_eV_per_angstrom": 0.098, "dopants": {"Ga": {"effective_coordination_number": 4.45, "oxygen_bond_angstrom": 1.903, "share_of_its_oxygens_on_Si": 0.5, "share_of_its_oxygens_on_Hf": 0.67}, "Yb": {"effective_coordination_number": 4.69, "oxygen_bond_angstrom": 2.172, "share_of_its_oxygens_on_Si": 0.16, "share_of_its_oxygens_on_Hf": 0.84}}, "Si_O_Si_bridges": 42, "oxygens_on_one_Si": 11, "O_O_bonds": 0}, "structure_from_the_learned_potentials": {"cell_angstrom": [10.5, 10.5, 29.0], "elements": "O O Si O Si O Si O O O O Si O Si O O Si O O O O O O Si O O O O Si O O O Si Si Si O O Si O O Si O Si O O Si Si O O Si O Si Si O Si Si O O O O O O O O O O O Si O O Si Si Hf O O Hf O Hf Hf O O O O O O Hf O Hf O O O O O Hf Hf O Hf Hf O O Hf Hf O O Hf Hf Hf O O Hf O Hf O O O O O O Hf Hf O O O Hf O Hf O O O O O O O O O O O O Hf O O O Hf Hf O O O Yb Yb O O O O Ga O O O O Ga Yb Ga Yb Ga O", "tags": "11100011000100101010111111001111011110100100110001010000101110011011010122222211221222221121222212211121121121211122221212121121112111112112112111111111111111111111", "positions_angstrom": [[7.094, 2.692, 10.469], [3.569, 5.515, 9.973], [0.457, 6.314, 10.981], [10.055, 2.446, 9.071], [4.059, 4.326, 6.121], [10.076, 6.903, 7.913], [3.343, 6.392, 11.344], [6.662, 10.02, 14.388], [9.13, 8.247, 6.034], [6.52, 6.773, 7.876], [8.006, 0.011, 5.966], [4.563, 9.111, 10.903], [5.602, 4.932, 6.055], [1.937, 6.441, 5.813], [1.061, 7.339, 9.859], [5.473, 0.71, 6.704], [4.995, 4.83, 15.122], [7.048, 4.171, 8.108], [7.261, 7.144, 12.597], [9.766, 10.467, 7.819], [8.92, 0.348, 10.222], [5.609, 8.248, 10.019], [4.349, 0.028, 10.082], [3.449, 1.284, 9.579], [4.066, 2.844, 9.764], [9.79, 7.045, 11.813], [3.003, 5.303, 5.275], [2.064, 6.485, 7.439], [9.11, 0.247, 11.808], [7.14, 3.93, 12.753], [1.708, 3.767, 9.204], [4.465, 5.958, 12.383], [3.913, 1.186, 6.548], [8.36, 7.799, 11.583], [6.839, 4.052, 9.7], [4.984, 9.534, 12.428], [1.804, 6.006, 11.853], [9.46, 9.825, 6.329], [6.495, 5.334, 10.493], [7.665, 1.368, 8.161], [1.809, 9.397, 6.071], [8.059, 7.762, 9.964], [6.841, 5.403, 7.053], [6.835, 9.361, 8.08], [8.493, 9.31, 12.188], [0.371, 3.479, 10.03], [6.793, 7.977, 8.935], [0.389, 10.054, 5.545], [3.007, 0.001, 5.838], [5.5, 0.182, 13.496], [3.948, 2.685, 5.829], [3.252, 4.177, 9.149], [1.074, 7.456, 8.274], [0.328, 6.162, 5.508], [9.141, 1.09, 8.835], [9.542, 6.713, 6.386], [0.19, 0.262, 12.148], [3.537, 4.511, 7.602], [4.367, 0.653, 14.625], [5.884, 1.477, 12.571], [10.257, 4.958, 10.348], [3.166, 1.264, 7.993], [1.465, 8.93, 7.634], [0.601, 2.799, 11.481], [3.362, 8.023, 11.08], [2.218, 7.992, 5.309], [8.428, 1.55, 12.492], [7.106, 2.458, 12.165], [8.254, 5.712, 6.273], [2.028, 1.051, 10.309], [6.946, 0.243, 7.21], [1.316, 1.358, 11.729], [9.863, 8.798, 23.287], [2.86, 2.301, 21.718], [8.109, 4.705, 23.714], [8.112, 0.891, 22.199], [9.858, 2.303, 21.716], [4.611, 0.891, 22.202], [1.278, 4.762, 18.568], [5.133, 4.482, 16.69], [2.86, 7.549, 21.702], [1.112, 9.943, 23.719], [3.103, 3.791, 19.057], [8.115, 9.947, 23.72], [9.862, 5.022, 21.899], [6.362, 8.8, 23.291], [6.36, 10.276, 21.91], [1.113, 6.136, 22.182], [2.267, 9.525, 15.452], [8.154, 1.132, 20.08], [4.608, 9.946, 23.725], [9.816, 4.032, 19.291], [9.867, 7.549, 21.699], [2.862, 3.554, 23.3], [6.361, 3.558, 23.295], [8.109, 2.261, 23.671], [10.288, 2.776, 16.446], [9.86, 3.555, 23.298], [9.863, 10.276, 21.904], [2.839, 0.497, 17.858], [4.573, 9.702, 17.431], [2.792, 7.426, 15.996], [4.613, 2.259, 23.675], [4.52, 6.33, 20.091], [2.749, 1.804, 19.384], [1.112, 0.89, 22.198], [4.787, 5.048, 18.557], [8.148, 6.47, 20.061], [1.111, 7.5, 23.658], [9.851, 2.06, 19.548], [1.112, 4.699, 23.716], [10.064, 7.865, 19.56], [6.36, 3.858, 19.059], [6.508, 9.296, 17.746], [6.362, 5.022, 21.894], [8.114, 7.507, 23.653], [6.357, 2.302, 21.715], [2.863, 5.019, 21.902], [2.859, 7.646, 19.561], [8.112, 6.14, 22.18], [8.352, 8.912, 19.312], [4.613, 4.703, 23.716], [1.268, 8.756, 19.936], [2.861, 8.798, 23.29], [1.031, 1.081, 20.107], [9.824, 6.347, 16.091], [1.107, 2.256, 23.672], [4.503, 1.116, 20.034], [10.383, 9.129, 17.767], [3.402, 5.443, 15.042], [6.363, 7.552, 21.701], [4.607, 8.799, 19.281], [1.229, 6.184, 20.023], [4.702, 8.228, 15.924], [0.972, 2.64, 18.128], [5.124, 3.363, 14.476], [4.615, 7.506, 23.653], [6.021, 5.882, 14.495], [6.561, 7.903, 19.474], [2.861, 10.274, 21.906], [8.964, 1.618, 17.639], [2.916, 6.129, 17.864], [4.612, 6.138, 22.181], [2.169, 0.988, 14.816], [0.975, 4.653, 16.563], [0.857, 2.907, 14.663], [10.057, 6.409, 18.041], [6.325, 1.806, 19.31], [8.507, 9.89, 17.316], [8.94, 4.482, 16.371], [2.388, 1.305, 12.898], [0.986, 7.006, 15.301], [0.475, 0.81, 16.036], [2.186, 4.056, 15.264], [2.664, 8.537, 17.664], [5.446, 1.226, 17.266], [8.446, 7.785, 15.892], [6.336, 6.439, 18.148], [6.26, 5.538, 12.457], [6.633, 7.946, 14.79], [4.849, 2.136, 15.8], [8.078, 5.054, 18.47], [1.377, 9.96, 17.154], [3.016, 2.504, 15.925]]}, "structure_after_r2SCAN": {"cell_angstrom": [10.5, 10.5, 29.0], "elements": "O O Si O Si O Si O O O O Si O Si O O Si O O O O O O Si O O O O Si O O O Si Si Si O O Si O O Si O Si O O Si Si O O Si O Si Si O Si Si O O O O O O O O O O O Si O O Si Si Hf O O Hf O Hf Hf O O O O O O Hf O Hf O O O O O Hf Hf O Hf Hf O O Hf Hf O O Hf Hf Hf O O Hf O Hf O O O O O O Hf Hf O O O Hf O Hf O O O O O O O O O O O O Hf O O O Hf Hf O O O Yb Yb O O O O Ga O O O O Ga Yb Ga Yb Ga O", "tags": "11100011000100101010111111001111011110100100110001010000101110011011010122222211221222221121222212211121121121211122221212121121112111112112112111111111111111111111", "positions_angstrom": [[7.112, 2.687, 10.461], [3.577, 5.51, 9.951], [0.466, 6.305, 10.97], [10.055, 2.446, 9.071], [4.059, 4.326, 6.121], [10.076, 6.903, 7.913], [3.356, 6.366, 11.334], [6.723, 9.979, 14.333], [9.13, 8.247, 6.034], [6.52, 6.773, 7.876], [8.006, 0.011, 5.966], [4.557, 9.095, 10.9], [5.602, 4.932, 6.055], [1.937, 6.441, 5.813], [1.068, 7.339, 9.855], [5.473, 0.71, 6.704], [4.987, 4.808, 14.987], [7.048, 4.171, 8.108], [7.276, 7.149, 12.577], [9.766, 10.467, 7.819], [8.954, 0.347, 10.221], [5.592, 8.24, 9.996], [4.314, 0.008, 10.081], [3.425, 1.269, 9.582], [4.031, 2.827, 9.775], [9.803, 7.042, 11.797], [3.003, 5.303, 5.275], [2.064, 6.485, 7.439], [9.146, 0.245, 11.808], [7.206, 3.926, 12.739], [1.697, 3.784, 9.178], [4.484, 5.908, 12.355], [3.913, 1.186, 6.548], [8.377, 7.803, 11.576], [6.878, 4.056, 9.705], [4.996, 9.523, 12.409], [1.815, 5.972, 11.826], [9.46, 9.825, 6.329], [6.54, 5.346, 10.485], [7.665, 1.368, 8.161], [1.809, 9.397, 6.071], [8.062, 7.777, 9.958], [6.841, 5.403, 7.053], [6.835, 9.361, 8.08], [8.533, 9.308, 12.171], [0.374, 3.483, 10.021], [6.793, 7.977, 8.935], [0.389, 10.054, 5.545], [3.007, 0.001, 5.838], [5.543, 0.154, 13.477], [3.948, 2.685, 5.829], [3.246, 4.167, 9.146], [1.074, 7.456, 8.274], [0.328, 6.162, 5.508], [9.141, 1.09, 8.835], [9.542, 6.713, 6.386], [0.221, 0.277, 12.166], [3.537, 4.511, 7.602], [4.427, 0.641, 14.608], [5.935, 1.443, 12.543], [10.251, 4.96, 10.328], [3.166, 1.264, 7.993], [1.465, 8.93, 7.634], [0.629, 2.811, 11.47], [3.367, 7.997, 11.093], [2.218, 7.992, 5.309], [8.468, 1.555, 12.476], [7.139, 2.45, 12.159], [8.254, 5.712, 6.273], [1.982, 1.04, 10.263], [6.946, 0.243, 7.21], [1.34, 1.366, 11.717], [9.925, 8.762, 23.095], [2.921, 2.265, 21.527], [8.17, 4.669, 23.522], [8.173, 0.855, 22.007], [9.919, 2.267, 21.524], [4.672, 0.855, 22.01], [1.341, 4.757, 18.401], [5.162, 4.329, 16.533], [2.921, 7.513, 21.51], [1.173, 9.907, 23.527], [3.171, 3.781, 18.891], [8.176, 9.911, 23.528], [9.923, 4.985, 21.708], [6.423, 8.764, 23.099], [6.421, 10.24, 21.718], [1.174, 6.1, 21.99], [2.3, 9.505, 15.305], [8.232, 1.098, 19.893], [4.669, 9.91, 23.533], [9.857, 4.006, 19.1], [9.928, 7.513, 21.508], [2.923, 3.518, 23.108], [6.422, 3.521, 23.103], [8.171, 2.225, 23.479], [10.353, 2.758, 16.317], [9.921, 3.519, 23.106], [9.924, 10.239, 21.712], [2.914, 0.5, 17.688], [4.628, 9.699, 17.286], [2.816, 7.449, 15.848], [4.674, 2.223, 23.484], [4.603, 6.308, 19.907], [2.807, 1.803, 19.221], [1.173, 0.854, 22.006], [4.826, 5.024, 18.387], [8.186, 6.431, 19.864], [1.173, 7.464, 23.466], [9.924, 2.048, 19.386], [1.173, 4.663, 23.524], [10.104, 7.831, 19.394], [6.392, 3.848, 18.883], [6.552, 9.196, 17.501], [6.423, 4.986, 21.702], [8.176, 7.471, 23.461], [6.418, 2.266, 21.523], [2.924, 4.983, 21.71], [2.912, 7.623, 19.398], [8.173, 6.104, 21.988], [8.369, 8.866, 19.153], [4.674, 4.667, 23.524], [1.316, 8.7, 19.764], [2.922, 8.762, 23.098], [1.098, 1.063, 19.927], [9.894, 6.304, 15.94], [1.168, 2.22, 23.48], [4.551, 1.094, 19.86], [10.416, 9.123, 17.645], [3.428, 5.467, 14.948], [6.425, 7.516, 21.509], [4.676, 8.766, 19.109], [1.288, 6.149, 19.856], [4.709, 8.22, 15.793], [1.042, 2.647, 17.992], [5.037, 3.369, 14.272], [4.676, 7.47, 23.461], [6.064, 5.866, 14.453], [6.598, 7.836, 19.28], [2.923, 10.238, 21.714], [9.042, 1.616, 17.475], [2.966, 6.121, 17.711], [4.673, 6.102, 21.989], [2.258, 0.985, 14.74], [1.005, 4.644, 16.408], [0.915, 2.87, 14.521], [10.131, 6.389, 17.878], [6.385, 1.809, 19.195], [8.542, 9.879, 17.212], [8.993, 4.456, 16.231], [2.481, 1.306, 12.819], [1.034, 6.985, 15.154], [0.566, 0.82, 15.937], [2.228, 4.049, 15.118], [2.715, 8.541, 17.526], [5.538, 1.216, 17.159], [8.538, 7.75, 15.801], [6.371, 6.388, 17.93], [6.297, 5.531, 12.454], [6.672, 7.926, 14.831], [4.904, 2.219, 15.746], [8.118, 5.011, 18.275], [1.424, 9.945, 17.037], [3.053, 2.52, 15.846]]}, "run_times": ["melt and quench of 2 cells with the learned potential PET-MAD, 64 runs (164 atoms): 2,583 to 5,877 s each on 4 vCPUs (AMD EPYC, Intel Xeon).", "r²SCAN relaxation in VASP, 128 runs (164 atoms): 961 to 6,635 s each on 16 vCPUs (AMD EPYC, Intel Xeon).", "HSE06 single point in VASP, 4 runs (164 atoms): 1,147 to 1,885 s each on 16 vCPUs (AMD EPYC, Intel Xeon)."]}